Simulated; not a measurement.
{"formula": "InP", "space_group": "F-43m", "property": "a dopant's or impurity's charge states, levels and formation energy", "of": {"defect": "Zn on In's site"}, "series": ["Guests on In's site in InP (F-43m)", "Zn on In's site in different crystals"], "results": {"r²SCAN+rVV10": {"method": {"name": "r²SCAN+rVV10 supercell at one k-point, searched from several starting structures in PBEsol, corrected for its size, and set against HSE06's band edges, with the energies of the states that are stable or nearly so from a larger supercell of 128 atoms at four k-points", "program": "VASP 6.6.1 for the supercells and the alignment of the band edges, and our DFT code for the host's permittivities, gap in HSE06 and competing phases, with our own scripts for the search, the relaxations and the size correction", "known_error": "As it's run here, 23 levels of single acceptors were 0.20 eV from measured ones on average, or 48% of their mean depth, and mostly too deep. It gave no value for 1 more, which may be the harder ones. The tests of the method as it's run here weren't blind: the calculation, and our rules for which values count, were refined after results on those cases had been seen, though nothing was fitted to them. With earlier builds and no larger supercell, a blind test missed our pass mark on 15 acceptors, whose depths were 0.20 eV from measured ones on average (75% of the mean depth), and mostly too large. Formation energies were checked only for 8 interstitial 3d metals in Si, and were 0.43 eV (16%) from measured ones on average, and mostly too low.", "formation_energies": "They are VASP's, all lowered by 0.01 eV, which is our DFT code's difference from it on single points at a charge of −1, each with its own elements. That is because VASP's PAW files here are lighter."}, "values": {"host_band_gap_in_HSE06_eV": 1.42, "stable_charges": [0, -1], "transition_levels": [{"charges": "0/-1", "rests_on": "a hydrogen-like model with r²SCAN's band mass", "above_valence_band_eV": 0.04, "below_conduction_band_eV": 1.37, "kind": "shallow acceptor"}], "formation_energy_with_fermi_level_at_valence_band_top_eV": {"0": 0.96, "-1": 1.01}, "formation_energy_with_fermi_level_in_mid_gap_eV": 0.3, "growth_for_these_energies": {"favours_the_defect": "most", "chemical_potentials_from_elements_at_0_K_eV": {"Zn": -0.17, "In": -0.33}, "in_equilibrium_with": ["solid Zn₃P₂ from the Materials Project", "solid ZnP₂ from the Materials Project"]}}, "bader_charges": {"method": "Bader's partition of r²SCAN+rVV10's density in our DFT code, on VASP's structures and spins, in units of e. They are usually much smaller than formal charges.", "by_the_cell's_charge": {"−1": {"guest": 0.69, "atom_that_it_replaces": 0.97, "nearest_neighbours": [{"element": "P", "count": 4, "mean_charge": -0.95, "in_the_perfect_crystal": -0.97}]}}}, "second_code": {"method": "Our DFT code repeated the stable states in r²SCAN+rVV10 as single points on VASP's structures and spins, with its own PAW files and its own energies of the elements. It then searched each for a lower electronic state, with the spin free and the atoms held. The structures, the band edges, any change in a larger supercell and any hydrogen-like estimate are taken from the first calculation, so those aren't checked.", "formation_energy_from_the_elements_in_mid_gap": {"VASP_eV": 0.46, "dft_eV": 0.45, "difference_as_percent": -0.9}, "search_by_charge": {"−1": "It found no state more than 0.05 eV lower."}}}, "HSE06": {"method": {"name": "HSE06 supercell at one k-point, with the atoms relaxed from where r²SCAN+rVV10 left them after a search in PBEsol, and corrected for its size, with r²SCAN+rVV10's changes of energy in a larger supercell of 128 atoms at four k-points", "program": "Our DFT code, after the semilocal runs in VASP 6.6.1, with our own scripts for the search, the relaxations and the size correction", "known_error": "As it's run here, 22 levels of single acceptors were 0.12 eV from measured ones on average, or 29% of their mean depth. It gave no value for 2 more, which may be the harder ones. The tests of the method as it's run here weren't blind: the calculation, and our rules for which values count, were refined after results on those cases had been seen, though nothing was fitted to them."}, "values": {"host_band_gap_eV": 1.42, "stable_charges": [0, -1], "transition_levels": [{"charges": "0/-1", "rests_on": "a hydrogen-like model with r²SCAN's band mass", "above_valence_band_eV": 0.04, "below_conduction_band_eV": 1.37, "kind": "shallow acceptor"}]}}, "DD-RSH-CAM": {"method": {"name": "DD-RSH-CAM supercell at one k-point, with the atoms relaxed from where r²SCAN+rVV10 left them after a search in PBEsol, and corrected for its size, with r²SCAN+rVV10's changes of energy in a larger supercell of 128 atoms at four k-points", "program": "Our DFT code, after the semilocal runs in VASP 6.6.1, with our own scripts for the search, the relaxations and the size correction", "known_error": "As it's run here, 20 levels of single acceptors were 0.53 eV from measured ones on average, or 122% of their mean depth, and mostly too deep. We count that as a miss. It gave no value for 4 more, which may be the harder ones. The tests of the method as it's run here weren't blind: the calculation, and our rules for which values count, were refined after results on those cases had been seen, though nothing was fitted to them."}, "values": {"host_band_gap_eV": 1.45, "stable_charges": [0, -1], "transition_levels": [{"charges": "0/-1", "rests_on": "a hydrogen-like model with r²SCAN's band mass", "above_valence_band_eV": 0.04, "below_conduction_band_eV": 1.41, "kind": "shallow acceptor"}]}}}, "agreement": "The functionals r²SCAN+rVV10, HSE06 and DD-RSH-CAM agree that this defect can turn negative (an acceptor level), and that it is stable at a charge of 0 and −1. A level counts here however deep it is, and needn't dope the crystal. The one level that can be compared is (0/−1): r²SCAN+rVV10, HSE06 and DD-RSH-CAM make it shallow by the same hydrogen-like model, and differ by under 1% of the gap. These results aren't independent: the hybrids start from r²SCAN+rVV10's structures and spins, or from each other's, and try no other charge, and r²SCAN+rVV10 takes HSE06's band edges.", "formation_energy_from_the_elements_in_mid_gap": {"about": "The guest comes from its element at 0 K, and any atom that it replaces returns to its own, so no compound limits their chemical potentials. The Fermi level is in the middle of HSE06's gap, and each method has its own lowest charge there. The elements have r²SCAN's structures and magnetic orders in each method, but for weak moments and moves worth under 0.05 eV, and any change that r²SCAN found in a larger supercell is added in each. Unless it's noted otherwise, the r²SCAN and rev-vdW-DF2 values are VASP's, shifted by our DFT code's difference from it on single points in r²SCAN. The HSE06 value comes from the same code and supercells as its levels, with no dispersion forces. The rev-vdW-DF2 value comes from single points in VASP on r²SCAN's structures and spins, at each charge within 0.5 eV of the lowest in r²SCAN. HSE06's and rev-vdW-DF2's formation energies haven't been checked against measurements.", "r²SCAN+rVV10": {"program": "VASP, shifted towards our DFT code", "charge": -1, "energy_eV": 0.45}, "HSE06": {"program": "our DFT code", "charge": -1, "energy_eV": 0.38, "by_charge_with_fermi_level_at_valence_band_top_eV": {"−1": 1.08}}, "rev-vdW-DF2": {"program": "VASP, shifted towards our DFT code", "charge": -1, "energy_eV": 0.12}, "agreement": {"on_the_sign": "they agree", "spread_eV": 0.33, "spread_as_percent_of_the_mean_size": 104}}, "explaining_quantities": {"about": "These are for the first supercell, and the charges that came out stable, except those whose energy is only an estimate. Each functional relaxes from the last one's structure, and stops once it's predicted to gain under 8 meV more (16 in r²SCAN, after its first step), so distances may be a few hundredths of an Å off its own minimum, or still the last one's. One k-point can split bonds that should be equal, by as much as 6% for a soft centre in a narrow gap, and so a splitting of that size doesn't show a real distortion. A guest's move off its site may be false too. Orbitals are Kohn–Sham ones at the supercell's one k-point, which misses the band edges, and count from that functional's own valence-band top with no correction for the cell's charge, so they aren't transition levels. The nearest atoms needn't all be bonded.", "host_band_edges_on_r²SCAN+rVV10's_structure_with_the_mean_potentials_aligned": {"r²SCAN+rVV10": {"valence_band_top_eV": 0.0, "conduction_band_bottom_eV": 1.06}, "HSE06": {"valence_band_top_eV": -0.24, "conduction_band_bottom_eV": 1.18}}, "host_static_permittivity_in_r²SCAN_principal_values": [12.5, 12.5, 12.5], "r²SCAN+rVV10": {"moments_and_shares": "within VASP's atomic spheres", "nearest_atoms_of_the_replaced_atom_Å": {"P": [2.54, 2.55, 2.55, 2.55]}, "by_charge": {"-1": {"nearest_atoms_Å": {"P": [2.39, 2.39, 2.4, 2.4]}, "guest_off_its_site_Å": 0.02, "largest_move_of_a_host_atom_Å": 0.17, "the_cell's_moment_μB": 0, "highest_filled_orbital": {"eV": 0.0, "percent_on_the_guest": 2}, "lowest_empty_orbital": {"eV": 2.17, "percent_on_the_guest": 0}}}}, "HSE06": {"moments_and_shares": "Hirshfeld's and Voronoi's, in our DFT code", "nearest_atoms_of_the_replaced_atom_Å": {"P": [2.54, 2.55, 2.55, 2.55]}, "by_charge": {"-1": {"nearest_atoms_Å": {"P": [2.41, 2.41, 2.42, 2.42]}, "guest_off_its_site_Å": 0.02, "largest_move_of_a_host_atom_Å": 0.15, "the_cell's_moment_μB": 0, "highest_filled_orbital": {"eV": -0.06, "percent_on_the_guest": 2}, "lowest_empty_orbital": {"eV": 2.62, "percent_on_the_guest": 1}}}}, "DD-RSH-CAM": {"moments_and_shares": "Hirshfeld's and Voronoi's, in our DFT code", "nearest_atoms_of_the_replaced_atom_Å": {"P": [2.54, 2.55, 2.55, 2.55]}, "by_charge": {"-1": {"nearest_atoms_Å": {"P": [2.42, 2.42, 2.43, 2.43]}, "guest_off_its_site_Å": 0.02, "largest_move_of_a_host_atom_Å": 0.14, "the_cell's_moment_μB": 0, "highest_filled_orbital": {"eV": -0.06, "percent_on_the_guest": 1}, "lowest_empty_orbital": {"eV": 2.71, "percent_on_the_guest": 1}}}}}, "structure": {"host": {"relaxed_in": "r²SCAN+rVV10", "relaxed_by": "our DFT code", "cell": {"a": 5.886}, "sites": [["In", "4a", 0, 0, 0], ["P", "4c", 0.25, 0.25, 0.25]], "starting_structure": "a measured one from the Crystallography Open Database"}, "defect_in_r²SCAN+rVV10": {"supercell_vectors_Å": [[-8.829, 0.0, 8.829], [0.0, 8.829, 8.829], [-8.829, 8.829, 0.0]], "the_16_nearest_atoms_from_the_guest_by_charge_Å": {"-1": [["P", -1.37, 1.39, -1.37], ["P", 1.37, 1.4, 1.37], ["P", 1.39, -1.37, -1.4], ["P", -1.4, -1.37, 1.39], ["In", 2.9, 0.05, 2.9], ["In", 2.91, -2.89, -0.03], ["In", 0.03, -2.89, -2.91], ["In", -0.03, -2.89, 2.91], ["In", -2.91, -2.89, 0.03], ["In", -2.91, 0.05, -2.9], ["In", 0.02, 2.92, 2.9], ["In", -2.91, -0.01, 2.91], ["In", -0.03, 2.92, -2.9], ["In", 2.9, 2.92, 0.02], ["In", -2.91, 2.92, -0.02], ["In", 2.91, -0.01, -2.91]]}}}, "notes": {"on all the methods": ["Charges from +1 to −1 were calculated, in a supercell of 54 atoms whose images lie 12.5 Å apart. There, at one mean-value k-point, away from Γ, VASP relaxed 14 defect structures with PBEsol, and then, with r²SCAN+rVV10, the best at each charge that the defect held. A relaxation stops, often at its first step in the second functional, once it is predicted to gain under 4 meV more in the first or 8 meV in the second (16 after its first step), and that gain is counted. One that runs out of steps may have up to 50 meV left. The size correction (after Kumagai and Oba) uses a static permittivity of 12.5. Of the structures in PBEsol, 4 began from random distortions, at a charge of −1. Where PBEsol left other forms near the best there, the lowest few were relaxed in r²SCAN+rVV10 too. That stage found no clearly lower state that is counted.", "Only the nearest neighbours are listed, so longer bonds may be left out.", "Every value leaves out spin–orbit coupling, which in r²SCAN+rVV10 narrows the host's gap by 0.03 eV (3%).", "The host was relaxed with its symmetry kept. On a coarser k-mesh that both codes took, VASP's gap with the supercell's PAW files differs from our DFT code's in HSE06 by −0.004 eV (−0.2%), and in DD-RSH-CAM by −0.016 eV (−1.1%).", "DD-RSH-CAM's share of exact exchange comes from the electronic permittivity in r²SCAN, and wasn't made self-consistent. Fitted to the screening in the random-phase approximation on r²SCAN's bands, its inverse range is 1.20 Å⁻¹.", "The search can still miss a lower structure. In 91 settled defects of a random sample, twelve further random starting structures at each charge that they held lowered the least energy at some Fermi level by over 0.1 eV in 11, in r²SCAN's first supercell. The median of those falls was 0.4 eV (17% of the gap), and the largest 1.9 eV. Counting unstable charges too, 27 of 424 states fell by over 0.1 eV. This record's values include no such further random structures.", "To scale any error here, 0.1 eV is 7.1% of this crystal's gap in HSE06. The tests and other runs of ours that the methods' notes cite mostly used earlier builds of the programs."], "on r²SCAN+rVV10": ["Aligned by the mean electrostatic potential, HSE06's valence-band top lies 0.24 eV below r²SCAN+rVV10's, and its conduction-band bottom 0.12 eV above r²SCAN+rVV10's, whose gap is 1.06 eV with the supercell's settings. Unless it is said below, a deep level stays put while those edges move, so its depth changes by that edge's shift.", "With r²SCAN+rVV10, VASP also relaxed the states that are stable or nearly so in a larger supercell, of 128 atoms whose images lie 16.6 Å apart, and corrected them likewise. That changed their energies by −0.02 eV at −1. In that cell they and the perfect crystal were last relaxed with four k-points in place of one, which by itself changed their energies by up to 0.01 eV. The results include those changes, while the structures are the first cell's. Any other charge takes the change of the nearest one that was repeated. Counting from the valence-band top, the first cell alone gave (0/−1) shallow, about 0.045 eV from the valence-band top by a hydrogen-like model.", "The level (0/−1) is shallow: no deeper state of its hole was found by a search that began in PBEsol, and a hydrogen-like model with a calculated band mass of 0.52 free-electron masses binds it by roughly 0.045 eV.", "At a charge of −1, it has 4 P at 2.40 Å, where In had 4 P at 2.55 Å.", "With the Fermi level at the valence-band top, the formation energy is 1.95 eV at a charge of +1. By these runs that charge is never stable, and in a larger cell the defect may not keep it.", "With the Fermi level less than 0.41 eV below the conduction-band bottom its energy is below zero, so it would form until it had pushed the Fermi level back.", "The chemical potentials rest on energies at 0 K in r²SCAN+rVV10, by our DFT code, of the elements, the host and any competing phases, each relaxed within its symmetry and searched for lower magnetic states in small cells. Those phases were picked from lists of known and predicted crystals by earlier calculations and learned potentials' estimates, so one may have been missed. Unmeasured cells that seem to be only the host with a little of the guest weren't counted."], "on HSE06": ["Our DFT code then relaxed the perfect cell and three of the defect's structures in HSE06, on the same lattice but without dispersion forces. The perfect cell's atoms hardly moved. The valence-band top is the perfect cell's highest level, moved by HSE06's step from its k-point to the true top, and the gap of 1.4 eV is HSE06's by our DFT code.", "At each structure's end our DFT code searched for a lower electronic state, with the net spin free. The atoms were held in that search, so it can miss a state that is lower only once they have moved. For the states that count it found none more than 0.03 eV lower.", "With r²SCAN+rVV10, VASP also relaxed the states that are stable or nearly so in a larger supercell, of 128 atoms whose images lie 16.6 Å apart, and corrected them likewise. That changed their energies by −0.02 eV at −1. In that cell they and the perfect crystal were last relaxed with four k-points in place of one, which by itself changed their energies by up to 0.01 eV. HSE06 wasn't run in that cell, and its energies at those charges are given the same changes. Any other charge takes the change of the nearest one that was repeated.", "As the Fermi level rises through the gap, the defect's charge goes from 0 to −1. (0/−1) is shallow: no deeper state of its hole was found, and a hydrogen-like model with a calculated band mass of 0.52 free-electron masses binds it by roughly 0.045 eV. No positive state was found to be stable in the gap (though the crossing (+1/−1) lies only 0.43 eV inside the valence band).", "Counting from the valence-band top, the study from r²SCAN+rVV10's energies, in the same gap, has (0/−1) shallow, about 0.045 eV from the valence-band top by a hydrogen-like model.", "At a charge of −1, it has 4 P at 2.42 Å, where In had 4 P at 2.55 Å.", "In HSE06 some of the charge is in a band at a charge of 0, so that state is left out.", "The defect's own relaxation in HSE06 gained 0.03 eV at +1 and 0.01 eV at −1.", "These further numbers aren't settled. A state at a charge of 0 isn't counted, since some of the charge is in a band. If it is counted, then by HSE06's own states, at +1, 0 and −1, (0/−1) lies 0.14 eV above the valence-band top. The energy of so spread a hole depends on the cell. At its one k-point, the perfect crystal's highest filled level lies 0.14 eV below the valence-band top, and the hole gains up to 0.10 eV by exchange with itself.", "A shallow level's depth isn't the hybrid's own, since the model takes the mass and permittivity that the study in r²SCAN used."], "on DD-RSH-CAM": ["Our DFT code then relaxed the perfect cell and three of the defect's structures in DD-RSH-CAM, on the same lattice but without dispersion forces. The perfect cell's atoms hardly moved. The valence-band top is the perfect cell's highest level, moved by DD-RSH-CAM's step from its k-point to the true top, and the gap of 1.5 eV is DD-RSH-CAM's by our DFT code. DD-RSH-CAM's share of exact exchange falls from 100% at short range to 10% at long range, which is the inverse of the crystal's electronic permittivity, and is half way between at 0.4 Å.", "At each structure's end our DFT code searched for a lower electronic state, with the net spin free. The atoms were held in that search, so it can miss a state that is lower only once they have moved. For the states that count it found none more than 0.03 eV lower.", "With r²SCAN+rVV10, VASP also relaxed the states that are stable or nearly so in a larger supercell, of 128 atoms whose images lie 16.6 Å apart, and corrected them likewise. That changed their energies by −0.02 eV at −1. In that cell they and the perfect crystal were last relaxed with four k-points in place of one, which by itself changed their energies by up to 0.01 eV. DD-RSH-CAM wasn't run in that cell, and its energies at those charges are given the same changes. Any other charge takes the change of the nearest one that was repeated.", "As the Fermi level rises through the gap, the defect's charge goes from 0 to −1. (0/−1) is shallow: no deeper state of its hole was found, and a hydrogen-like model with a calculated band mass of 0.52 free-electron masses binds it by roughly 0.045 eV. No positive state was found to be stable in the gap (though the crossing (+1/−1) lies only 0.39 eV inside the valence band).", "Counting from the valence-band top, the study from r²SCAN+rVV10's energies, in HSE06's gap of 1.4 eV, has (0/−1) shallow, about 0.045 eV from the valence-band top by a hydrogen-like model.", "At a charge of −1, it has 4 P at 2.42 Å, where In had 4 P at 2.55 Å.", "In DD-RSH-CAM some of the charge is in a band at a charge of 0, so that state is left out.", "The defect's own relaxation in DD-RSH-CAM gained 0.03 eV at +1 and 0.03 eV at −1.", "These further numbers aren't settled. A state at a charge of 0 isn't counted, since some of the charge is in a band. If it is counted, then by DD-RSH-CAM's own states, at +1, 0 and −1, (0/−1) lies 0.23 eV above the valence-band top. The energy of so spread a hole depends on the cell. At its one k-point, the perfect crystal's highest filled level lies 0.14 eV below the valence-band top, and the hole gains up to 0.17 eV by exchange with itself.", "A shallow level's depth isn't the hybrid's own, since the model takes the mass and permittivity that the study in r²SCAN used."]}, "run_times": ["HSE06 single point, with a search for lower states, in our DFT code (54 atoms): 12 s on one H200.", "HSE06 relaxation, with a search for lower states, in our DFT code, 4 runs (54 atoms): 12 to 19 s each on one H200.", "HSE06 band edges of the host in our DFT code (2 atoms): 5 s on 16 vCPUs (AMD EPYC).", "DD-RSH-CAM single point, with a search for lower states, in our DFT code (54 atoms): 19 s on one H200.", "DD-RSH-CAM relaxation, with a search for lower states, in our DFT code, 4 runs (54 atoms): 14 to 20 s each on one H200.", "DD-RSH-CAM band edges of the host in our DFT code (2 atoms): 6 s on 16 vCPUs (AMD EPYC).", "HSE06 single point of a reference in our DFT code, 2 runs (1 to 2 atoms): 15 s each on 8 vCPUs (AMD EPYC).", "r²SCAN+rVV10 single point, with a search for lower states, in our DFT code, 2 runs (54 atoms): 31 to 41 s each on 8 vCPUs (AMD EPYC).", "r²SCAN+rVV10 single point of a reference in our DFT code, 2 runs (1 to 2 atoms): 3 to 6 s each on 8 vCPUs (AMD EPYC)."]}